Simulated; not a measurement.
{"formula": "Hf5SnGe2", "space_group": "I4/mcm", "property": "plasma frequency and Fermi velocity", "method": {"name": "r²SCAN", "program": "The DFT code and BoltzTraP2 26.3.1", "known_error": "In our tests on 28 metals, its plasma frequencies missed the measured ones by 13% in the median and were mostly too high, most of all in the magnets Fe and FeSn, at 1.7 and 2.6 times the measured."}, "notes": ["BoltzTraP2 interpolated the bands from 452 irreducible k-points. The sums over the Fermi surface are at 300 K, without spin–orbit coupling. The plasma frequency is Drude's, unscreened. All electrons are taken to have one mean free path λ, which isn't calculated. Correlations that make electrons heavier are left out."], "structure": {"cell": {"a": 7.114, "c": 12.57}, "sites": [["Hf", "4c", 0, 0, 0], ["Hf", "16l", 0.156, 0.656, 0.1484], ["Sn", "4a", 0, 0, 0.25], ["Ge", "8h", 0.3588, 0.8588, 0]], "relaxed_in": "r²SCAN", "starting_structure": "a calculated one from the Alexandria database"}, "values": {"plasma_frequency_eV": 2.59, "rms_fermi_velocity_1e5_m_per_s": 2.46, "resistivity_times_mean_free_path_1e-16_ohm_m2": 20.2, "lowest_plasma_frequency_eV": 2.11, "highest_plasma_frequency_eV": 2.8, "resistivity_times_mean_free_path_along_best_axis_1e-16_ohm_m2": 18.2, "resistivity_times_mean_free_path_along_worst_axis_1e-16_ohm_m2": 25.7}, "ground_state": {"method": "r²SCAN", "program": "dft", "energy_above_hull_meV_per_atom": 52, "magnetic_order": "none"}, "notes_on_the_results": {"notes": ["The plasma frequency is 2.80 eV in the ab plane and 2.11 along c, with a root mean square of 2.59. On their own k-mesh, these sums have 0.84 states per eV and atom at the Fermi level.", "The resistivity times λ is 18.2 × 10⁻¹⁶ Ω m² in the ab plane and 25.7 along c, with a harmonic mean of 20.2."]}, "run_times": {"this_property": ["r²SCAN single point with band energies, 7 runs (16 atoms, 144 k-points): from 8 s (bands at 75 k-points) to 1.7 min (bands at 320 k-points) on 16 vCPUs, summing to 5.5 min.", "BoltzTraP2, band interpolation and Boltzmann transport, 4 runs (16 atoms, 10 bands): from 3 s (30 irreducible k-points) to 4 s (452 irreducible k-points) on 4 vCPUs (AMD EPYC), summing to 13 s.", "Together these used 89 vCPU-minutes."]}}